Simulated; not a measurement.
{"formula": "Cs2SnI5Cl", "space_group": "I4mm", "property": "relaxed structure and formation energy", "method": {"name": "r²SCAN+rVV10", "program": "dft"}, "notes": ["A learned potential took the relaxation's first steps, and DFT finished it. No distortion of lower symmetry was looked for, except any that an order of spins or orbitals brings, so the crystal may be unstable against one.", "The values with spin–orbit coupling rest on a further run, with no atom moved. All the others leave it out.", "The hull is built from a list of measured and predicted phases of these elements, in the same method. Most of those were relaxed by a learned potential and then loosely by DFT, which in a few left the potential's cell as it was.", "A label such as I1 counts that element's sites, in the structure's order.", "The formation energy is relative to bcc Cs, grey Sn, solid I₂ and Cl₂ molecules.", "Our list of phases has no other structure of this formula, so none was compared."], "caution": "Some of these results are doubtful; see the notes after them.", "values": {"formation_energy_eV_per_atom": -1.198, "energy_above_hull_meV_per_atom": 16, "cohesive_energy_eV_per_atom": 2.71, "band_gap_eV": 0.48, "gap_is_direct": true, "least_direct_gap_eV": 0.48, "density_g_per_cm3": 4.64, "volume_Å3_per_atom": 41.92, "magnetic_order": "none", "formation_energy_with_spin_orbit_eV_per_atom": -1.192, "band_gap_with_spin_orbit_eV": 0.38, "least_direct_gap_with_spin_orbit_eV": 0.38, "dimensions_of_bonding": 3, "is_polar": true, "nearest_neighbours_Å": {"Sn–Cl": 2.48, "Sn–I": 2.87, "Cs–I": 4.03}, "neighbours": {"Cs": "10 I (4 at 4.03, 4 at 4.05 and 2 at 4.08 Å) and 2 Cl at 4.09 Å [CsI₁₀Cl₂ cuboctahedron]", "Sn": "1 Cl at 2.48 Å and 5 I at 2.87 Å [SnClI₅ octahedron]", "I1": "1 Sn at 2.87 Å and 4 Cs at 4.08 Å", "I2": "1 Sn at 2.87 Å and 4 Cs (2 at 4.03 and 2 at 4.05 Å)", "Cl": "1 Sn at 2.48 Å and 4 Cs at 4.09 Å"}, "lowest_mixture_of_other_formulas": [{"formula": "Cs2SnI6", "space_group": "Fm-3m", "share_of_atoms": 0.833, "formation_energy_eV_per_atom": -1.08, "structure_is_from": "the Materials Project"}, {"formula": "Cs2SnCl6", "space_group": "Fm-3m", "share_of_atoms": 0.167, "formation_energy_eV_per_atom": -1.883, "structure_is_from": "the Materials Project"}], "energy_above_that_mixture_meV_per_atom": 16}, "structure": {"cell": {"a": 8.158, "c": 11.337}, "sites": [["Cs", "4b", 0, 0.5, 0], ["Sn", "2a", 0, 0, 0.2473], ["I", "2a", 0, 0, 0.5006], ["I", "8c", 0.2484, 0.2484, 0.2487], ["Cl", "2a", 0, 0, 0.0289]], "relaxed_in": "r²SCAN+rVV10", "before_relaxation": {"source": "a calculated one from the Alexandria database", "space_group": "I4mm", "cell": {"a": 8.381, "c": 11.943}, "sites": [["Cs", "4b", 0, 0.5, 0], ["Sn", "2a", 0, 0, 0.2478], ["I", "2a", 0, 0, 0.4917], ["I", "8c", 0.2447, 0.2447, 0.2473], ["Cl", "2a", 0, 0, 0.0383]]}}, "notes_on_the_results": {"notes": ["With a gap as narrow as this crystal's, r²SCAN+rVV10 can put the wrong valley lowest, as it does in Ge.", "No moments survive from a start with parallel spins.", "The band gap is direct, at Γ.", "Spin–orbit coupling changes the gap by at most a third, and on average narrows the direct gaps by under a third of the least one, so the bands are taken not to be inverted by it.", "In r²SCAN+rVV10, a gap as narrow as this crystal's is often half the real one, or less."], "on_the_method": {"known_error": "On compounds with a large volume per atom in our tests, it missed measured formation enthalpies by 0.06 eV per atom and volumes by 1.7% on average. Its competing phases and elements may have used any of our builds. Put on one zero, their energies agreed within 0.13 meV per atom in nine of ten, but about one magnetic run in fifty ended in another state."}}, "run_times": {"relaxation_and_ground_state": ["The learned potential PET-MAD, first guess at the structure, which DFT may not use (9 atoms): 18 s on 4 vCPUs (AMD EPYC).", "r²SCAN+rVV10 single point, 2 runs (9 atoms, 3×3×3 k-mesh): 19 s and 25 s (spin-polarised) on 4 vCPUs (Intel Xeon).", "r²SCAN+rVV10 relaxation, 2 runs (9 atoms): 9 s (75 k-points, 7 steps) and 9 s (5×5×5 k-mesh, 2 steps) on 16 vCPUs.", "r²SCAN+rVV10 single point with band energies (9 atoms, 75 k-points, bands at 59 k-points): 15 s on 16 vCPUs (Intel Xeon).", "r²SCAN+rVV10 single point with band energies (9 atoms, 75 k-points, bands at 3 k-points): 24 s on 4 vCPUs (Intel Xeon).", "r²SCAN+rVV10+SOC single point with band energies, 2 runs (9 atoms, 3×3×3 k-mesh): 9 s (with a search for the band edges over many further k-points) and 10 s (bands at 8 k-points) on 16 vCPUs (AMD EPYC).", "Together these used 20 vCPU-minutes."]}}